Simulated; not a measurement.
{"material": "monolayer MoS₂ on PdTe₂", "family": "contacts to monolayer semiconductors", "design": {"channel": "MoS2", "contact": "PdTe2", "face": null}, "system": "monolayer MoS₂ on PdTe₂", "channel": "MoS₂", "contact": "PdTe₂", "contact_structure": "1T", "contact_face": "(0001)", "method": "One unstrained sheet on a slab of the contact, relaxed in r²SCAN+rVV10 by our DFT code, with 0.1 eV of Gaussian smearing, from a structure that the learned potential PET-MAD had chosen and relaxed. The free sheet's HSE06 band edges, with spin–orbit shifts from r²SCAN in VASP, are placed by the electrostatic potential at the sheet's innermost atoms. The values are the cells' weighted mean.", "check_against_measurements": {"summary": "Against published spectra of 18 monolayers on clean conductors (such as those of Bruix et al.), hole barriers were 0.20 eV off (root mean square, and 0.64 at worst), and the change from one channel to another 0.13 eV off, while three monolayer transistors' electron barriers (Xing et al. and Liu et al.) were 0.16 to 0.63 eV under the calculated ones. The change from one contact to another is much less sure: in those spectra it was 0.23 eV off, no better than predicting no change (0.20), and in devices, mostly of thicker flakes that were calculated as one sheet, it was 0.34 eV off against 0.42, a gain that rests on one laboratory's series, with only 5 of 14 large calculated changes measured at half their size or more. One more measured contact gave no result, as its relaxation didn't settle. A later comparison, with one spectrum each of MoSSe, WSSe, PtTe₂, phosphorene, arsenene and PbI₂ (such as that of Sakano et al.), was worse: their hole barriers were 0.38 eV off (0.73 for phosphorene), and a change of channel 0.41 eV, against 0.73 for predicting none. Beyond those, only the dichalcogenides of Mo and W, PtSe₂, InSe and GaSe were compared. The other properties, the metallic compounds and most of the other contacts weren't.", "properties": {"electron barrier": {"bar": "missed, with an error of 0.23 eV in a change of contact in spectra, against 0.20 for predicting no change, though it met the bar in devices and, over all the spectra, for a change of channel", "least_change_taken_as_resolved": "0.45 eV"}, "hole barrier": {"bar": "missed, with an error of 0.23 eV in a change of contact in spectra, against 0.20 for predicting no change, though it met the bar in devices and, over all the spectra, for a change of channel", "least_change_taken_as_resolved": "0.45 eV"}}, "failed": {"a barrier's change between two contacts, against spectra": "an error in a change of 0.23 eV, against a bar of 0.40 and 0.20 for predicting no change, though it beat that against devices"}}, "limits": "This is an ideal, clean and static contact to an undoped sheet, unlike a metal that is evaporated straight onto one. The free sheet's edges are moved rigidly, which leaves out the contact's screening of the gap and the mixing of their states. Barriers read from transistors can be far lower. Only Fe, Co and Ni have spin, and no charge density wave is looked for. The sheet can shift one thin slab's work function by up to about 0.3 eV.", "definitions": "The electron barrier is the sheet's conduction edge less the Fermi level, and the hole barrier the Fermi level less its valence edge. The spacing is between the two facing planes of atoms. The work of separation parts the two without letting either relax.", "free_sheet": {"lattice_A": [3.172, 3.172], "ionisation_energy_eV": 6.305, "electron_affinity_eV": 4.228}, "values": {"electron_barrier_eV": 0.659, "hole_barrier_eV": 1.419, "work_function_of_slab_underside_eV": 4.797, "vacuum_level_change_on_adding_sheet_eV": 0.097, "rigid_work_of_separation_J_per_m2": 0.289, "spacing_between_outer_planes_A": 3.409}, "cells": [{"contact_thickness": "2 layers", "contact_strains": [-0.0045, -0.0045], "area_A2": 183.02, "weight": 0.85, "values": {"electron_barrier_eV": 0.663, "hole_barrier_eV": 1.415, "work_function_of_slab_underside_eV": 4.796, "vacuum_level_change_on_adding_sheet_eV": 0.101, "rigid_work_of_separation_J_per_m2": 0.29, "spacing_between_outer_planes_A": 3.407}, "largest_force_eV_per_A": 0.011, "structure_from_learned_potential": {"cell_A": [[-4.758, 13.736, 0.0], [-9.517, -10.989, 0.0], [0.0, 0.0, 28.778]], "symbols": ["Mo", "S", "S", "Mo", "S", "S", "Mo", "S", "S", "Mo", "S", "S", "Mo", "S", "S", "Mo", "S", "S", "Mo", "S", "S", "Mo", "S", "S", "Mo", "S", "S", "Mo", "S", "S", "Mo", "S", "S", "Mo", "S", "S", "Mo", "S", "S", "Mo", "S", "S", "Mo", "S", "S", "Mo", "S", "S", "Mo", "S", "S", "Mo", "S", "S", "Mo", "S", "S", "Mo", "S", "S", "Mo", "S", "S", "Te", "Te", "Te", "Te", "Te", "Te", "Te", "Te", "Te", "Te", "Te", "Te", "Te", "Pd", "Pd", "Pd", "Pd", "Pd", "Pd", "Pd", "Pd", "Pd", "Pd", "Pd", "Pd", "Pd", "Te", "Te", "Te", "Te", "Te", "Te", "Te", "Te", "Te", "Te", "Te", "Te", "Te", "Te", "Te", "Te", "Te", "Te", "Te", "Te", "Te", "Te", "Te", "Te", "Te", "Te", "Pd", "Pd", "Pd", "Pd", "Pd", "Pd", "Pd", "Pd", "Pd", "Pd", "Pd", "Pd", "Pd", "Te", "Te", "Te", "Te", "Te", "Te", "Te", "Te", "Te", "Te", "Te", "Te", "Te"], "positions_A": [[-13.065, -0.173, 20.166], [-13.074, 1.674, 21.7], [-13.056, 1.645, 18.588], [-14.654, 2.576, 20.126], [-14.657, 4.398, 21.695], [-14.654, 4.422, 18.582], [-16.242, 5.324, 20.145], [-16.254, 7.136, 21.733], [-16.228, 7.181, 18.625], [-17.827, 8.071, 20.171], [-17.849, 9.896, 21.742], [-17.798, 9.912, 18.634], [-11.48, 2.574, 20.14], [-11.475, 4.408, 21.692], [-11.49, 4.407, 18.578], [-13.07, 5.323, 20.147], [-13.06, 7.136, 21.735], [-13.084, 7.178, 18.626], [-14.656, 8.071, 20.202], [-14.656, 9.895, 21.778], [-14.653, 9.91, 18.672], [-16.239, 10.817, 20.215], [-16.25, 12.665, 21.754], [-16.222, 12.63, 18.648], [-9.897, 5.322, 20.125], [-9.882, 7.142, 21.698], [-9.916, 7.167, 18.584], [-11.484, 8.068, 20.172], [-11.461, 9.894, 21.745], [-11.509, 9.906, 18.638], [-13.069, 10.815, 20.217], [-13.057, 12.664, 21.756], [-13.079, 12.627, 18.649], [-14.652, 13.562, 20.193], [-14.652, 15.419, 21.714], [-14.651, 15.367, 18.602], [-8.311, 8.068, 20.132], [-8.299, 9.896, 21.696], [-8.322, 9.904, 18.583], [-9.897, 10.814, 20.16], [-9.881, 12.652, 21.708], [-9.915, 12.637, 18.596], [-11.482, 13.561, 20.166], [-11.48, 15.408, 21.702], [-11.483, 15.378, 18.589], [-13.067, 16.309, 20.136], [-13.069, 18.148, 21.682], [-13.067, 18.138, 18.567], [-5.135, 8.07, 20.157], [-5.15, 9.907, 21.708], [-5.115, 9.896, 18.597], [-6.722, 10.816, 20.131], [-6.723, 12.65, 21.682], [-6.722, 12.646, 18.567], [-8.311, 13.562, 20.128], [-8.314, 15.39, 21.69], [-8.308, 15.403, 18.578], [-9.897, 16.311, 20.134], [-9.913, 18.138, 21.699], [-9.876, 18.153, 18.586], [-11.482, 19.059, 20.126], [-11.492, 20.884, 21.693], [-11.469, 20.9, 18.579], [-0.004, -0.002, 15.129], [-2.192, 3.358, 15.138], [-4.008, -0.202, 15.132], [-5.828, -3.797, 15.145], [-7.671, -7.413, 15.147], [-4.408, 6.755, 15.148], [-6.218, 3.173, 15.148], [-8.038, -0.398, 15.147], [-9.875, -4.024, 15.144], [-6.59, 10.155, 15.14], [-8.411, 6.55, 15.152], [-10.249, 2.971, 15.148], [-12.1, -0.617, 15.143], [-2.067, 1.056, 13.736], [-4.265, 4.437, 13.765], [-6.092, 0.853, 13.759], [-7.922, -2.742, 13.776], [-9.751, -6.345, 13.768], [-6.466, 7.821, 13.764], [-8.291, 4.229, 13.767], [-10.125, 0.639, 13.772], [-11.957, -2.959, 13.778], [-3.897, -2.53, 13.751], [-5.726, -6.128, 13.77], [-12.317, 4.013, 13.756], [-4.638, 11.413, 13.744], [-1.95, -1.268, 12.379], [-4.144, 2.121, 12.392], [-5.979, -1.474, 12.403], [-7.803, -5.065, 12.415], [-9.628, -8.659, 12.392], [-6.338, 5.498, 12.409], [-8.173, 1.904, 12.409], [-10.002, -1.69, 12.421], [-2.308, 5.711, 12.415], [-8.539, 8.879, 12.403], [-10.364, 5.288, 12.407], [-12.193, 1.688, 12.398], [-4.507, 9.083, 12.404], [0.0, 0.0, 9.747], [-2.196, 3.381, 9.747], [-4.026, -0.211, 9.747], [-5.856, -3.804, 9.747], [-7.687, -7.396, 9.747], [-4.392, 6.763, 9.747], [-6.223, 3.17, 9.747], [-8.053, -0.423, 9.747], [-9.883, -4.015, 9.747], [-6.589, 10.144, 9.747], [-8.419, 6.551, 9.747], [-10.249, 2.959, 9.747], [-12.079, -0.634, 9.747], [-2.074, 1.057, 8.389], [-4.27, 4.438, 8.389], [-6.101, 0.845, 8.389], [-7.931, -2.747, 8.389], [-9.761, -6.34, 8.389], [-6.467, 7.819, 8.389], [-8.297, 4.227, 8.389], [-10.127, 0.634, 8.389], [-11.957, -2.959, 8.389], [-3.904, -2.536, 8.389], [-5.734, -6.129, 8.389], [-12.323, 4.015, 8.389], [-4.636, 11.412, 8.389], [-1.952, -1.268, 7.0], [-4.148, 2.113, 7.0], [-5.979, -1.479, 7.0], [-7.809, -5.072, 7.0], [-9.639, -8.664, 7.0], [-6.345, 5.495, 7.0], [-8.175, 1.902, 7.0], [-10.005, -1.691, 7.0], [-2.318, 5.706, 7.0], [-8.541, 8.876, 7.0], [-10.371, 5.283, 7.0], [-12.201, 1.691, 7.0], [-4.514, 9.087, 7.0]]}, "structure_after_dft": {"cell_A": [[-4.758, 13.736, 0.0], [-9.517, -10.989, 0.0], [0.0, 0.0, 28.778]], "symbols": ["Mo", "S", "S", "Mo", "S", "S", "Mo", "S", "S", "Mo", "S", "S", "Mo", "S", "S", "Mo", "S", "S", "Mo", "S", "S", "Mo", "S", "S", "Mo", "S", "S", "Mo", "S", "S", "Mo", "S", "S", "Mo", "S", "S", "Mo", "S", "S", "Mo", "S", "S", "Mo", "S", "S", "Mo", "S", "S", "Mo", "S", "S", "Mo", "S", "S", "Mo", "S", "S", "Mo", "S", "S", "Mo", "S", "S", "Te", "Te", "Te", "Te", "Te", "Te", "Te", "Te", "Te", "Te", "Te", "Te", "Te", "Pd", "Pd", "Pd", "Pd", "Pd", "Pd", "Pd", "Pd", "Pd", "Pd", "Pd", "Pd", "Pd", "Te", "Te", "Te", "Te", "Te", "Te", "Te", "Te", "Te", "Te", "Te", "Te", "Te", "Te", "Te", "Te", "Te", "Te", "Te", "Te", "Te", "Te", "Te", "Te", "Te", "Te", "Pd", "Pd", "Pd", "Pd", "Pd", "Pd", "Pd", "Pd", "Pd", "Pd", "Pd", "Pd", "Pd", "Te", "Te", "Te", "Te", "Te", "Te", "Te", "Te", "Te", "Te", "Te", "Te", "Te"], "positions_A": [[-13.062, -0.171, 20.089], [-13.072, 1.678, 21.616], [-13.053, 1.642, 18.502], [-14.651, 2.577, 20.042], [-14.656, 4.396, 21.61], [-14.653, 4.425, 18.496], [-16.241, 5.326, 20.065], [-16.257, 7.132, 21.659], [-16.224, 7.187, 18.549], [-17.825, 8.074, 20.097], [-17.854, 9.896, 21.67], [-17.788, 9.916, 18.561], [-11.478, 2.576, 20.058], [-11.472, 4.408, 21.608], [-11.491, 4.408, 18.493], [-13.068, 5.325, 20.068], [-13.055, 7.131, 21.662], [-13.087, 7.184, 18.552], [-14.655, 8.072, 20.14], [-14.655, 9.894, 21.719], [-14.652, 9.912, 18.615], [-16.237, 10.819, 20.156], [-16.251, 12.672, 21.685], [-16.216, 12.625, 18.578], [-9.895, 5.323, 20.041], [-9.876, 7.139, 21.617], [-9.918, 7.17, 18.502], [-11.483, 8.069, 20.101], [-11.452, 9.89, 21.676], [-11.517, 9.908, 18.567], [-13.067, 10.815, 20.16], [-13.052, 12.669, 21.689], [-13.08, 12.618, 18.582], [-14.649, 13.563, 20.126], [-14.649, 15.426, 21.635], [-14.65, 15.36, 18.522], [-8.308, 8.069, 20.049], [-8.293, 9.895, 21.612], [-8.324, 9.905, 18.498], [-9.896, 10.813, 20.084], [-9.874, 12.653, 21.628], [-9.918, 12.635, 18.516], [-11.48, 13.561, 20.093], [-11.476, 15.412, 21.619], [-11.484, 15.373, 18.505], [-13.065, 16.311, 20.054], [-13.066, 18.149, 21.596], [-13.066, 18.137, 18.479], [-5.133, 8.072, 20.078], [-5.15, 9.909, 21.626], [-5.111, 9.896, 18.513], [-6.72, 10.816, 20.047], [-6.72, 12.651, 21.595], [-6.722, 12.646, 18.479], [-8.309, 13.563, 20.045], [-8.313, 15.389, 21.605], [-8.305, 15.404, 18.49], [-9.895, 16.312, 20.05], [-9.914, 18.136, 21.615], [-9.872, 18.156, 18.501], [-11.48, 19.06, 20.041], [-11.491, 20.883, 21.608], [-11.465, 20.902, 18.493], [-0.01, -0.005, 15.113], [-2.199, 3.355, 15.112], [-4.013, -0.206, 15.113], [-5.831, -3.802, 15.115], [-7.677, -7.419, 15.118], [-4.416, 6.753, 15.119], [-6.222, 3.172, 15.128], [-8.042, -0.4, 15.113], [-9.884, -4.028, 15.102], [-6.597, 10.151, 15.116], [-8.417, 6.547, 15.133], [-10.254, 2.968, 15.127], [-12.103, -0.62, 15.109], [-2.073, 1.052, 13.717], [-4.274, 4.434, 13.736], [-6.095, 0.852, 13.733], [-7.925, -2.745, 13.745], [-9.759, -6.352, 13.736], [-6.474, 7.818, 13.736], [-8.297, 4.227, 13.742], [-10.129, 0.64, 13.741], [-11.966, -2.96, 13.742], [-3.901, -2.533, 13.724], [-5.73, -6.134, 13.741], [-12.323, 4.009, 13.73], [-4.645, 11.413, 13.722], [-1.954, -1.269, 12.365], [-4.147, 2.116, 12.377], [-5.979, -1.475, 12.386], [-7.806, -5.073, 12.397], [-9.635, -8.67, 12.376], [-6.348, 5.494, 12.393], [-8.175, 1.905, 12.393], [-10.006, -1.69, 12.401], [-2.319, 5.703, 12.394], [-8.544, 8.875, 12.385], [-10.37, 5.28, 12.391], [-12.202, 1.687, 12.382], [-4.521, 9.084, 12.386], [0.0, 0.0, 9.896], [-2.196, 3.381, 9.896], [-4.026, -0.211, 9.896], [-5.856, -3.804, 9.896], [-7.687, -7.396, 9.896], [-4.392, 6.763, 9.896], [-6.223, 3.17, 9.896], [-8.053, -0.423, 9.896], [-9.883, -4.015, 9.896], [-6.589, 10.144, 9.896], [-8.419, 6.551, 9.896], [-10.249, 2.959, 9.896], [-12.079, -0.634, 9.896], [-2.074, 1.057, 8.548], [-4.27, 4.438, 8.548], [-6.101, 0.845, 8.548], [-7.931, -2.747, 8.548], [-9.761, -6.34, 8.548], [-6.467, 7.819, 8.548], [-8.297, 4.227, 8.548], [-10.127, 0.634, 8.548], [-11.957, -2.959, 8.548], [-3.904, -2.536, 8.548], [-5.734, -6.129, 8.548], [-12.323, 4.015, 8.548], [-4.636, 11.412, 8.548], [-1.952, -1.268, 7.161], [-4.148, 2.113, 7.161], [-5.979, -1.479, 7.161], [-7.809, -5.072, 7.161], [-9.639, -8.664, 7.161], [-6.345, 5.495, 7.161], [-8.175, 1.902, 7.161], [-10.005, -1.691, 7.161], [-2.318, 5.706, 7.161], [-8.541, 8.876, 7.161], [-10.371, 5.283, 7.161], [-12.201, 1.691, 7.161], [-4.514, 9.087, 7.161]]}}, {"contact_thickness": "2 layers", "contact_strains": [0.0255, 0.0255], "area_A2": 104.58, "weight": 0.15, "values": {"electron_barrier_eV": 0.635, "hole_barrier_eV": 1.443, "work_function_of_slab_underside_eV": 4.798, "vacuum_level_change_on_adding_sheet_eV": 0.071, "rigid_work_of_separation_J_per_m2": 0.285, "spacing_between_outer_planes_A": 3.419}, "largest_force_eV_per_A": 0.012, "structure_from_learned_potential": {"cell_A": [[0.0, 10.989, 0.0], [-9.517, -5.495, 0.0], [0.0, 0.0, 28.283]], "symbols": ["Mo", "S", "S", "Mo", "S", "S", "Mo", "S", "S", "Mo", "S", "S", "Mo", "S", "S", "Mo", "S", "S", "Mo", "S", "S", "Mo", "S", "S", "Mo", "S", "S", "Mo", "S", "S", "Mo", "S", "S", "Mo", "S", "S", "Te", "Te", "Te", "Te", "Te", "Te", "Te", "Pd", "Pd", "Pd", "Pd", "Pd", "Pd", "Pd", "Te", "Te", "Te", "Te", "Te", "Te", "Te", "Te", "Te", "Te", "Te", "Te", "Te", "Te", "Pd", "Pd", "Pd", "Pd", "Pd", "Pd", "Pd", "Te", "Te", "Te", "Te", "Te", "Te", "Te"], "positions_A": [[-8.08, -2.377, 19.701], [-8.078, -0.542, 21.254], [-8.083, -0.546, 18.139], [-4.911, -2.376, 19.721], [-4.91, -0.532, 21.26], [-4.909, -0.556, 18.148], [-6.494, 0.372, 19.694], [-6.498, 2.2, 21.256], [-6.482, 2.209, 18.141], [-8.079, 3.118, 19.696], [-8.09, 4.945, 21.261], [-8.066, 4.951, 18.148], [-3.322, 0.373, 19.696], [-3.317, 2.201, 21.259], [-3.317, 2.214, 18.146], [-4.904, 3.118, 19.71], [-4.91, 4.944, 21.283], [-4.898, 4.959, 18.181], [-6.493, 5.863, 19.722], [-6.502, 7.701, 21.275], [-6.485, 7.686, 18.166], [-0.149, 0.37, 19.693], [-0.148, 2.2, 21.254], [-0.146, 2.205, 18.14], [-1.732, 3.122, 19.701], [-1.724, 4.947, 21.271], [-1.745, 4.965, 18.162], [-3.32, 5.868, 19.732], [-3.319, 7.707, 21.282], [-3.332, 7.693, 18.178], [-0.149, 5.869, 19.701], [-0.146, 7.699, 21.258], [-0.157, 7.703, 18.145], [-1.738, 8.616, 19.709], [-1.736, 10.452, 21.256], [-1.741, 10.441, 18.14], [0.0, -0.001, 14.745], [-1.34, 3.902, 14.744], [-4.072, 0.782, 14.748], [-6.798, -2.331, 14.739], [-2.68, 7.859, 14.736], [-5.457, 4.688, 14.737], [-8.148, 1.563, 14.734], [-1.805, 1.563, 13.432], [-3.162, 5.488, 13.455], [-5.883, 2.345, 13.425], [-8.605, -0.786, 13.422], [-4.518, -1.57, 13.439], [-7.247, 6.282, 13.443], [-0.434, 8.635, 13.423], [-2.255, -0.789, 12.131], [-3.613, 3.139, 12.14], [-6.332, -0.01, 12.13], [-9.058, -3.143, 12.134], [-4.972, 7.059, 12.152], [-7.684, 3.931, 12.131], [-0.905, 6.28, 12.136], [0.0, 0.0, 9.612], [-1.36, 3.925, 9.612], [-4.079, 0.785, 9.612], [-6.798, -2.355, 9.612], [-2.719, 7.849, 9.612], [-5.438, 4.71, 9.612], [-8.157, 1.57, 9.612], [-1.813, 1.57, 8.315], [-3.172, 5.495, 8.315], [-5.891, 2.355, 8.315], [-8.61, -0.785, 8.315], [-4.532, -1.57, 8.315], [-7.251, 6.28, 8.315], [-0.453, 8.634, 8.315], [-2.266, -0.785, 7.0], [-3.626, 3.14, 7.0], [-6.345, 0.0, 7.0], [-9.064, -3.14, 7.0], [-4.985, 7.064, 7.0], [-7.704, 3.925, 7.0], [-0.906, 6.28, 7.0]]}, "structure_after_dft": {"cell_A": [[0.0, 10.989, 0.0], [-9.517, -5.495, 0.0], [0.0, 0.0, 28.283]], "symbols": ["Mo", "S", "S", "Mo", "S", "S", "Mo", "S", "S", "Mo", "S", "S", "Mo", "S", "S", "Mo", "S", "S", "Mo", "S", "S", "Mo", "S", "S", "Mo", "S", "S", "Mo", "S", "S", "Mo", "S", "S", "Mo", "S", "S", "Te", "Te", "Te", "Te", "Te", "Te", "Te", "Pd", "Pd", "Pd", "Pd", "Pd", "Pd", "Pd", "Te", "Te", "Te", "Te", "Te", "Te", "Te", "Te", "Te", "Te", "Te", "Te", "Te", "Te", "Pd", "Pd", "Pd", "Pd", "Pd", "Pd", "Pd", "Te", "Te", "Te", "Te", "Te", "Te", "Te"], "positions_A": [[-8.08, -2.376, 19.677], [-8.076, -0.542, 21.228], [-8.083, -0.545, 18.112], [-4.911, -2.374, 19.703], [-4.91, -0.53, 21.237], [-4.91, -0.557, 18.123], [-6.494, 0.373, 19.67], [-6.496, 2.2, 21.232], [-6.484, 2.21, 18.116], [-8.078, 3.119, 19.674], [-8.09, 4.945, 21.237], [-8.065, 4.952, 18.123], [-3.322, 0.374, 19.673], [-3.314, 2.201, 21.235], [-3.319, 2.214, 18.12], [-4.903, 3.12, 19.689], [-4.909, 4.943, 21.263], [-4.894, 4.961, 18.159], [-6.492, 5.863, 19.703], [-6.504, 7.701, 21.252], [-6.485, 7.684, 18.144], [-0.149, 0.372, 19.67], [-0.147, 2.2, 21.228], [-0.147, 2.206, 18.111], [-1.731, 3.123, 19.679], [-1.72, 4.947, 21.249], [-1.747, 4.967, 18.139], [-3.319, 5.87, 19.718], [-3.318, 7.71, 21.263], [-3.333, 7.692, 18.159], [-0.147, 5.871, 19.679], [-0.144, 7.701, 21.235], [-0.158, 7.704, 18.12], [-1.737, 8.618, 19.688], [-1.735, 10.454, 21.231], [-1.74, 10.441, 18.114], [-0.001, 0.008, 14.718], [-1.353, 3.906, 14.711], [-4.075, 0.781, 14.716], [-6.805, -2.33, 14.709], [-2.69, 7.855, 14.7], [-5.458, 4.699, 14.697], [-8.15, 1.566, 14.717], [-1.811, 1.565, 13.397], [-3.169, 5.49, 13.41], [-5.89, 2.348, 13.393], [-8.612, -0.782, 13.392], [-4.526, -1.568, 13.402], [-7.256, 6.287, 13.403], [-0.441, 8.639, 13.395], [-2.259, -0.787, 12.101], [-3.623, 3.135, 12.105], [-6.343, -0.006, 12.101], [-9.068, -3.137, 12.1], [-4.983, 7.064, 12.111], [-7.695, 3.93, 12.101], [-0.907, 6.284, 12.104], [0.0, 0.0, 9.683], [-1.36, 3.925, 9.683], [-4.079, 0.785, 9.683], [-6.798, -2.355, 9.683], [-2.719, 7.849, 9.683], [-5.438, 4.71, 9.683], [-8.157, 1.57, 9.683], [-1.813, 1.57, 8.387], [-3.172, 5.495, 8.387], [-5.891, 2.355, 8.387], [-8.61, -0.785, 8.387], [-4.532, -1.57, 8.387], [-7.251, 6.28, 8.387], [-0.453, 8.634, 8.387], [-2.266, -0.785, 7.07], [-3.626, 3.14, 7.07], [-6.345, 0.0, 7.07], [-9.064, -3.14, 7.07], [-4.985, 7.064, 7.07], [-7.704, 3.925, 7.07], [-0.906, 6.28, 7.07]]}}], "run_times": ["starting structure from the learned potential PET-MAD, 2 runs (78 to 141 atoms): 30 to 41 s each on 16 vCPUs (AMD EPYC).", "r²SCAN+rVV10 relaxation in our DFT code (141 atoms): 1,330 s on 60 vCPUs (AMD EPYC).", "r²SCAN+rVV10 single point in our DFT code, 2 runs (78 to 141 atoms): 211 to 634 s each on 60 vCPUs (AMD EPYC).", "r²SCAN+rVV10 single points on the whole and its two parts in our DFT code (141 atoms): 269 s on 60 vCPUs (AMD EPYC).", "r²SCAN+rVV10 relaxation in our DFT code (78 atoms): 349 s on 16 vCPUs (AMD EPYC).", "r²SCAN+rVV10 single points on the whole and its two parts in our DFT code (78 atoms): 111 s on 16 vCPUs (AMD EPYC)."]}